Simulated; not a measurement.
{"capacitor": "A film of wurtzite Al₀.₆₇Sc₀.₃₃N (0001), 8 cation planes thick, at the polar bulk's lattice, between Pt(111) electrodes, with Al in place of the metal of the electrode's first plane at the top face", "model": "It's a periodic stack at 0 K, which starts as one domain with abrupt, coherent interfaces, though the search may move their outermost anions. One slab of the electrode joins the film's top to the next image's bottom, which shorts the capacitor. The cell's area is 27.6 Å², each plane has 3 of the film's cations, and the electrodes are strained onto it. The alloy is one ordered arrangement, with the same composition in every layer, and its rarer cations in zigzag chains of neighbours across the film, so its gap can differ from a random alloy's. Unless a change is named, the film starts stoichiometric, in whole bilayers. Polarisation is counted from the flat, layered form's, so it points to the metal-polar face.", "method": "Plane-wave PAW DFT in VASP 6.6.1 at 520 eV, with 6 irreducible k-points, Gaussian smearing of 0.15 eV and no spin. For each face the learned potential PET-MAD proposed structures, from a basin-hopping search of the registry and the outermost atoms' places, at one orientation of the electrode. Where it found several low ones, they were ranked by three DFT steps each, in a film of 6 cation planes whose middle was held as in the bulk. The whole stack's atoms and its third cell vector were then relaxed in r²SCAN+rVV10, with PET-MAD proposing the steps. Every other method is a single point on that structure. A barrier is the distance from the Fermi level to the film's band edge, extrapolated to its outermost cations along the straight line of the electrostatic potential at its middle's atoms, whose slope is the field. In a polar (001) fluorite that line is fitted with a tail from each face, which falls to 31% a plane, so its field is the one that the middle would have without the faces' distortions. r²SCAN+rVV10's edges are those of a crystal that repeats the film's middle, on a Γ-centred mesh and without spin–orbit coupling. Each other method's edges are those, moved by its difference from r²SCAN+rVV10 in the bulk. r²SCAN+rVV10, PBEsol, LDA and RPBE, whose gaps are too small, are each self-consistent in the whole stack, as is TASK, whose gap is wider. The values with HSE06's edges keep r²SCAN+rVV10's potential and Fermi level in the stack. The polarisation is the Berry phase of the crystal that repeats the middle, and the displacement field adds the electrons' response to the film's field, by PBEsol's optical permittivity. A layer's offset is null where it lacks a fifth or more of the bulk's anions. A contact is a pair within 1.2 times the sum of its covalent radii, and isn't a bond where anions lie between two metals.", "known_errors": "These ideal interfaces miss our marks against measured ones, which are rough, oxidised and full of defects. Our 52 barriers with HSE06's edges are a mean of 0.6 eV (28%) off, counting three that we couldn't calculate as wholly wrong, and their changes between electrodes 0.47 eV (94%), with 71% of signs right. In GaN the Fermi level always came out too near the valence band, by up to 1.2 eV. In our own tests, HSE06 in the whole stack differed from its edges alone by a mean of 0.15 eV, and by up to 0.7 (25%). An electrode twice as thick moved two stacks' barriers by up to 0.07 eV (3%), and Quantum ESPRESSO matched VASP's PBEsol barriers to a mean of 0.01 eV (under 1%). The barriers' changes on switching also miss our mark. Eight are a mean of 0.7 eV (130%) from measured ones, which is worse than guessing no change. SrRuO₃'s screening length on BaTiO₃ is 2.1 and 3.4 times two measured ones. An electrode twice as thick moved two stacks' changes by 0.05 eV (14 and 10%). The four built-in voltages that we checked against measurements were a mean of 1.3 V (about 190%) off, and two had the wrong sign. These energies have no measured values to be checked against. Faces of nearly the same energy can have very different barriers, and the search can miss a lower one. Between HfO₂, Hf₀.₅Zr₀.₅O₂ and ZrO₂ on one electrode, beyond the usual shift between those films, 30% of the barriers differed by over 0.25 eV (14% of their mean), and the worst by 2.5 eV, which can reverse the change on switching. So such a difference may come from the face that was found, and not from the film or electrode.", "numerical_checks": {"polarised_upwards": "The relaxation took 3 DFT points, and left a largest force of 0.017 eV/Å. A single point with spin ended with no moment over 0.05 µB. A finer k-mesh moves PBEsol's barriers by up to 0.037 eV (1.3% of its gap), and the voltage across the film from -0.373 to -0.343 V (by 8%).", "polarised_downwards": "The relaxation took 3 DFT points, and left a largest force of 0.026 eV/Å. A single point with spin ended with no moment over 0.05 µB. A finer k-mesh moves PBEsol's barriers by up to 0.011 eV (0.4% of its gap), and the voltage across the film from -0.060 to -0.044 V (by 27%)."}, "doubts": ["Some of these results are doubtful; see the notes after them."], "the_film's_bulk": {"lattice": "stress-free", "atoms_in_its_cell": 12, "that_cell's_r²SCAN+rVV10_edges_A": [5.636, 5.657, 4.96], "angles_deg": [90.0, 90.0, 119.9], "gaps_eV": {"r²SCAN+rVV10": 3.28, "PBEsol": 2.8, "LDA": 2.75, "RPBE": 2.94, "TASK": 3.93, "HSE06": 4.2}, "the_polar_phase's_r²SCAN+rVV10_polarisation_across_the_film_uC_per_cm2": 106.3, "its_PBEsol_optical_permittivity": 5.7}, "the_electrodes": {"crystal": "fcc Pt", "face": "Pt(111)", "r²SCAN+rVV10_bulk_a_b_c_A": [3.935, 3.935, 3.935], "principal_strains_to_fit_the_film_percent": [1.8, 1.3], "atomic_planes": 5, "atoms_in_its_first_plane": {"Pt": 4}}, "on_switching": {"about": "Each polarity has its own lowest interfaces, so these include any change in their bonding or registry, which a real electrode may not follow. The effective screening length is ε₀ times the barrier's change over the displacement field's, and is negative where that bonding outweighs the imperfect screening.", "the_bottom_electrode": {"electron_barrier_with_the_polarisation_pointing_away_less_towards_it_eV": {"r²SCAN+rVV10": -0.43, "PBEsol": -0.39, "LDA": -0.38, "RPBE": -0.39, "TASK": -0.46, "the_methods_agree_in_sign": "yes", "PBEsol_on_a_finer_k-mesh": -0.37}, "r²SCAN+rVV10_effective_screening_length_A": -0.018}, "the_top_electrode": {"electron_barrier_with_the_polarisation_pointing_away_less_towards_it_eV": {"r²SCAN+rVV10": 0.78, "PBEsol": 0.71, "LDA": 0.72, "RPBE": 0.7, "TASK": 0.88, "the_methods_agree_in_sign": "yes", "PBEsol_on_a_finer_k-mesh": 0.67}, "r²SCAN+rVV10_effective_screening_length_A": 0.033}, "built-in_voltage_as_the_top's_electron_barrier_less_the_bottom's_interpolated_to_no_displacement_field_V": {"r²SCAN+rVV10": -0.21, "PBEsol": -0.22, "LDA": -0.23, "RPBE": -0.2, "TASK": -0.27, "the_methods_agree_in_sign": "yes"}, "mean_of_the_two_electron_barriers_upwards_less_downwards_eV": {"r²SCAN+rVV10": -0.6, "PBEsol": -0.55, "LDA": -0.55, "RPBE": -0.55, "TASK": -0.67, "the_methods_agree_in_sign": "yes"}, "energy_polarised_upwards_less_downwards_J_per_m2": {"r²SCAN+rVV10": 4.05, "PBEsol": 3.64, "LDA": 3.66, "RPBE": 3.93, "the_methods_agree_in_sign": "yes", "PBEsol_on_a_finer_k-mesh": 3.67}, "r²SCAN+rVV10_voltage_on_the_top_electrode_that_would_make_both_equally_stable_to_first_order_V": -1.93}, "what_the_change_does": {"about": "These are against the same capacitor with no change. The changed face was searched afresh, so they include any change in its reconstruction or registry, which can outweigh a small change's own effect.", "without_the_change": "It stays polar, with 102% of the bulk's polarisation across its middle.", "polarised_upwards": {"outcome": "It stays polar, with 98% of the bulk's polarisation across its middle.", "shift_of_the_top's_electron_barrier_eV": {"r²SCAN+rVV10": -0.84, "PBEsol": -0.79, "LDA": -0.8, "RPBE": -0.77, "TASK": -0.96, "the_methods_agree_in_sign": "yes"}}, "polarised_downwards": {"outcome": "It stays polar, with 101% of the bulk's polarisation across its middle.", "shift_of_the_top's_electron_barrier_eV": {"r²SCAN+rVV10": 0.3, "PBEsol": 0.25, "LDA": 0.23, "RPBE": 0.26, "TASK": 0.3, "the_methods_agree_in_sign": "yes"}}}, "polarised_upwards": {"outcome": "It stays polar, with 98% of the bulk's polarisation across its middle.", "between_the_outermost_cation_planes_A": 17.37, "barriers_at_the_bottom_and_top_eV": {"HSE06's edges on r²SCAN+rVV10's line-up": {"for_electrons": [2.11, 1.72], "for_holes": [2.01, 2.4]}, "r²SCAN+rVV10": {"for_electrons": [1.77, 1.38], "for_holes": [1.43, 1.82]}, "PBEsol": {"for_electrons": [1.46, 1.09], "for_holes": [1.25, 1.62]}, "LDA": {"for_electrons": [1.43, 1.03], "for_holes": [1.24, 1.64]}, "RPBE": {"for_electrons": [1.56, 1.22], "for_holes": [1.3, 1.64]}, "TASK": {"for_electrons": [2.25, 1.77], "for_holes": [1.6, 2.07]}, "PBEsol_on_a_finer_k-mesh": {"for_electrons": [1.47, 1.13], "for_holes": [1.24, 1.59]}}, "upward_field_in_the_film_MV_per_cm": {"r²SCAN+rVV10": -2.2, "PBEsol": -2.1, "LDA": -2.3, "RPBE": -2.0, "TASK": -2.7}, "r²SCAN+rVV10_in_the_middle": {"upward_polarisation_of_its_structure_at_no_field_uC_per_cm2": 103.9, "upward_displacement_field_uC_per_cm2": 102.7, "strain_across_the_film_percent": -0.2}, "r²SCAN+rVV10_cation_planes_from_the_bottom": {"height_A": [0.0, 2.5, 4.98, 7.45, 9.93, 12.4, 14.86, 17.37], "cations'_offset_above_their_layer's_anions_A": [0.42, 0.49, 0.49, 0.49, 0.49, 0.49, 0.48, 0.53], "that_offset_in_the_bulk_A": [0.5, 0.5, 0.5, 0.5, 0.5, 0.5, 0.5, 0.5], "states_at_the_Fermi_level_per_eV_and_cation": [0.021, 0.003, 0.00033, 6.6e-05, 0.00011, 0.00049, 0.0048, 0.034], "cations'_mean_Bader_charge_e": [2.23, 2.23, 2.23, 2.23, 2.23, 2.23, 2.23, 2.07]}, "r²SCAN+rVV10_interfaces": {"bottom": {"outermost_cations_to_the_electrode's_first_plane_A": 2.56, "that_plane's_buckling_A": 0.4, "outermost_non-metals'_heights_beyond_those_cations_A": {"N": [0.29, 0.49, 0.49]}, "contacts_from_the_film_to_the_electrode": [{"pair": "N–Pt", "per_nm2": 10.9, "shortest_and_mean_A": [2.09, 2.12]}, {"pair": "Sc–Pt", "per_nm2": 14.5, "shortest_and_mean_A": [2.65, 3.31]}, {"pair": "Al–Pt", "per_nm2": 21.7, "shortest_and_mean_A": [3.01, 3.04]}], "Bader_charge_of_the_electrode's_nearer_half_e_per_nm2": 0.22, "outermost_non-metals'_mean_Bader_charges_e": {"N": -1.83}, "search": "PET-MAD relaxed 192 structures, and DFT tried 4. In J/m² over the chosen one they had 0.00, 0.01, 0.24, 0.23 in r²SCAN+rVV10, roughly, and 0.00, 0.07, 0.19, 0.21 on PET-MAD."}, "top": {"outermost_cations_to_the_electrode's_first_plane_A": 2.71, "that_plane's_buckling_A": 0.02, "outermost_non-metals'_heights_beyond_those_cations_A": {"N": [-0.54, -0.54, -0.51]}, "contacts_from_the_film_to_the_electrode": [{"pair": "Al–Al", "per_nm2": 3.6, "shortest_and_mean_A": [2.76, 2.76]}, {"pair": "Sc–Al", "per_nm2": 10.9, "shortest_and_mean_A": [3.13, 3.14]}], "Bader_charge_of_the_electrode's_nearer_half_e_per_nm2": -2.81, "outermost_non-metals'_mean_Bader_charges_e": {"N": -2.24}, "search": "PET-MAD relaxed 192 structures, and DFT tried 4. In J/m² over the chosen one they had 0.06, 0.00, 0.01, 0.03 in r²SCAN+rVV10, roughly, and -0.01, 0.00, 0.05, 0.12 on PET-MAD."}}, "r²SCAN+rVV10_structure": {"formula": "N24Sc8Al20Pt16", "cell_A": [[5.636, 0.0, 0.0], [-2.818, 4.905, 0.0], [0.481, 2.398, 31.474]], "atoms_x_y_z_A": "Pt 2.84 3.24 -4.86; Pt 4.15 0.81 -4.86; Pt 1.39 0.89 -4.83; Pt -0.02 3.30 -4.79; Pt 2.77 4.90 -2.82; Pt 4.29 2.33 -2.51; Pt 1.47 2.58 -2.50; Pt -0.21 4.89 -2.42; N 4.57 1.85 -0.49; N 1.75 3.06 -0.49; N 2.10 0.00 -0.29; Sc 5.59 0.00 -0.17; Al 0.01 3.24 0.08; Al 2.83 1.67 0.08; N 0.08 3.13 1.97; N 2.90 1.78 1.97; N 5.49 0.00 2.09; Sc 1.93 0.00 2.44; Al -0.95 1.67 2.53; Al 1.87 3.24 2.53; N 4.61 1.78 4.42; N 1.80 3.13 4.42; N 2.02 0.00 4.62; Sc 5.57 0.00 4.93; Al 2.83 1.69 5.00; Al 0.01 3.23 5.01; N 0.09 3.13 6.89; N 2.91 1.79 6.89; N 5.49 0.00 7.11; Sc 1.95 0.00 7.39; Al -0.95 1.69 7.49; Al 1.87 3.23 7.49; N 4.61 1.79 9.37; N 1.79 3.13 9.37; N 2.02 0.01 9.58; Sc 5.57 0.01 9.86; Al 0.01 3.23 9.96; Al 2.83 1.69 9.96; N 0.09 3.12 11.84; N 2.91 1.79 11.84; N 5.49 0.01 12.07; Sc 1.96 0.01 12.32; Al 1.86 3.22 12.44; Al -0.96 1.70 12.45; N 1.78 3.11 14.32; N -1.04 1.81 14.34; N 2.05 0.01 14.49; Sc 5.58 0.00 14.74; Al 0.01 3.24 14.93; Al 2.82 1.68 14.93; N 0.08 3.14 16.83; N 2.88 1.78 16.83; N 2.65 4.90 16.86; Al 4.69 1.64 17.34; Al 1.87 3.27 17.38; Sc 1.88 0.00 17.39; Al 3.29 4.04 20.07; Al 1.84 1.60 20.08; Al 0.47 4.08 20.08; Al 4.68 1.61 20.09; Pt 1.89 4.89 22.03; Pt 3.27 2.42 22.03; Pt 0.45 2.44 22.04; Pt -0.94 4.88 22.07; Pt 4.67 1.60 24.37; Pt 0.45 4.07 24.39; Pt 1.85 1.61 24.39; Pt 3.26 4.05 24.39"}}, "polarised_downwards": {"outcome": "It stays polar, with 101% of the bulk's polarisation across its middle.", "between_the_outermost_cation_planes_A": 17.42, "barriers_at_the_bottom_and_top_eV": {"HSE06's edges on r²SCAN+rVV10's line-up": {"for_electrons": [2.53, 2.5], "for_holes": [1.71, 1.74]}, "r²SCAN+rVV10": {"for_electrons": [2.19, 2.16], "for_holes": [1.14, 1.17]}, "PBEsol": {"for_electrons": [1.86, 1.8], "for_holes": [0.99, 1.05]}, "LDA": {"for_electrons": [1.8, 1.75], "for_holes": [0.99, 1.05]}, "RPBE": {"for_electrons": [1.96, 1.92], "for_holes": [1.03, 1.07]}, "TASK": {"for_electrons": [2.7, 2.66], "for_holes": [1.27, 1.32]}, "PBEsol_on_a_finer_k-mesh": {"for_electrons": [1.85, 1.8], "for_holes": [1.0, 1.04]}}, "upward_field_in_the_film_MV_per_cm": {"r²SCAN+rVV10": -0.2, "PBEsol": -0.3, "LDA": -0.3, "RPBE": -0.2, "TASK": -0.3}, "r²SCAN+rVV10_in_the_middle": {"upward_polarisation_of_its_structure_at_no_field_uC_per_cm2": -107.1, "upward_displacement_field_uC_per_cm2": -107.2, "strain_across_the_film_percent": 0.1}, "r²SCAN+rVV10_cation_planes_from_the_bottom": {"height_A": [0.0, 2.53, 5.01, 7.49, 9.97, 12.46, 14.96, 17.42], "cations'_offset_above_their_layer's_anions_A": [-0.56, -0.51, -0.5, -0.5, -0.51, -0.51, -0.5, -0.47], "that_offset_in_the_bulk_A": [-0.5, -0.5, -0.5, -0.5, -0.5, -0.5, -0.5, -0.5], "states_at_the_Fermi_level_per_eV_and_cation": [0.02, 0.013, 0.00087, 0.00043, 9e-05, 0.00023, 0.0024, 0.0064], "cations'_mean_Bader_charge_e": [2.18, 2.23, 2.23, 2.23, 2.22, 2.23, 2.23, 2.23]}, "r²SCAN+rVV10_interfaces": {"bottom": {"outermost_cations_to_the_electrode's_first_plane_A": 2.4, "that_plane's_buckling_A": 0.1, "outermost_non-metals'_heights_beyond_those_cations_A": {"N": [-0.62, -0.61, -0.44]}, "contacts_from_the_film_to_the_electrode": [{"pair": "Al–Pt", "per_nm2": 10.9, "shortest_and_mean_A": [2.53, 2.71]}, {"pair": "Sc–Pt", "per_nm2": 14.5, "shortest_and_mean_A": [2.67, 3.13]}], "Bader_charge_of_the_electrode's_nearer_half_e_per_nm2": -9.16, "outermost_non-metals'_mean_Bader_charges_e": {"N": -2.17}, "search": "PET-MAD relaxed 192 structures, and DFT tried 4. In J/m² over the chosen one they had 0.00, 0.02, 0.01, 0.26 in r²SCAN+rVV10, roughly, and 0.00, 0.01, 0.03, 0.30 on PET-MAD."}, "top": {"outermost_cations_to_the_electrode's_first_plane_A": 3.77, "that_plane's_buckling_A": 2.68, "outermost_non-metals'_heights_beyond_those_cations_A": {"N": [0.08, 0.59, 0.74]}, "contacts_from_the_film_to_the_electrode": [{"pair": "N–Al", "per_nm2": 7.2, "shortest_and_mean_A": [1.85, 1.87]}, {"pair": "Sc–Pt", "per_nm2": 3.6, "shortest_and_mean_A": [2.88, 2.88]}, {"pair": "Al–Al", "per_nm2": 3.6, "shortest_and_mean_A": [2.89, 2.89]}, {"pair": "Sc–Al", "per_nm2": 3.6, "shortest_and_mean_A": [3.21, 3.21]}], "Bader_charge_of_the_electrode's_nearer_half_e_per_nm2": 8.49, "outermost_non-metals'_mean_Bader_charges_e": {"N": -2.19}, "search": "Of 192 structures relaxed on PET-MAD, no other was distinct and low enough to try in DFT."}}, "r²SCAN+rVV10_structure": {"formula": "N24Sc8Al20Pt16", "cell_A": [[5.636, 0.0, 0.0], [-2.818, 4.905, 0.0], [-1.317, -1.19, 31.442]], "atoms_x_y_z_A": "Pt -0.23 1.36 -7.09; Pt 2.61 1.38 -7.03; Pt -1.62 3.86 -7.00; Pt 1.20 3.85 -6.97; Pt 1.17 0.71 -4.72; Pt -0.22 3.14 -4.72; Pt 2.61 3.16 -4.71; Pt 4.01 0.70 -4.68; Pt -0.26 4.80 -2.45; Pt 1.17 2.35 -2.40; Pt 3.99 2.37 -2.39; Pt 2.58 4.81 -2.35; Al 3.71 3.20 -0.01; Sc 0.81 4.88 0.00; Al 0.89 1.65 0.01; N -2.72 4.87 0.44; N 2.67 1.75 0.61; N -0.15 3.10 0.62; Al 2.75 1.64 2.50; Al -0.07 3.20 2.50; Sc 2.81 4.87 2.60; N 0.73 4.88 2.93; N 0.96 1.75 3.09; N 3.78 3.09 3.10; Al 3.71 3.19 4.98; Al 0.89 1.65 4.98; Sc 0.81 4.88 5.09; N -2.73 4.88 5.39; N 2.66 1.76 5.58; N -0.16 3.09 5.58; Al 2.74 1.66 7.46; Al -0.08 3.19 7.46; Sc 2.83 4.87 7.56; N 0.73 4.87 7.86; N 3.79 3.09 8.07; N 0.97 1.76 8.07; Al 3.70 3.19 9.95; Al 0.89 1.65 9.95; Sc 0.80 4.87 10.02; N -2.75 4.87 10.33; N -0.15 3.10 10.55; N 2.66 1.74 10.56; Al 2.74 1.64 12.44; Al -0.07 3.20 12.44; Sc 2.80 4.88 12.49; N 0.74 4.87 12.88; N 3.77 3.11 13.01; N 0.95 1.74 13.02; Al 3.71 3.20 14.88; Al 0.89 1.64 14.90; Sc 0.84 4.86 15.10; N -2.68 4.87 15.40; N 2.66 1.79 15.49; N -0.18 3.04 15.50; Al 2.78 1.63 17.34; Al -0.05 3.20 17.36; N 0.77 4.86 17.50; Sc 2.84 4.85 17.56; N 1.04 1.84 18.01; N 3.86 2.97 18.16; Al 1.21 1.84 19.86; Al 4.03 2.21 19.88; Pt 2.80 0.02 20.30; Pt 2.64 4.83 20.44; Pt 1.27 3.12 22.04; Pt -1.51 3.25 22.11; Al 2.68 1.02 22.48; Al -0.14 1.07 22.54"}}, "notes_on_the_results": {"doubts": ["With the film polarised upwards, the top electrode's plane 1, counted from the film, slid over the next by 1.6 Å, out of its crystal's stacking.", "With the film polarised downwards, the top electrode's planes 1 and 2, counted from the film, rearranged, with atoms up to 1.5 Å (rms) from its crystal's sites."]}, "run_times": ["r²SCAN+rVV10 relaxation of the film's bulk crystal in VASP (12 atoms): 1,844 s on 32 vCPUs (AMD EPYC).", "r²SCAN+rVV10, PBEsol, LDA, RPBE, TASK band edges of the film's bulk crystal in VASP (12 atoms): 82 s on 32 vCPUs (Intel Xeon).", "HSE06 band edges of the film's bulk crystal in VASP (12 atoms): 927 s on 32 vCPUs (AMD EPYC).", "r²SCAN+rVV10 Berry phases and PBEsol optical permittivity of the film's bulk crystal in VASP (12 atoms): 672 s on 32 vCPUs (AMD EPYC).", "r²SCAN+rVV10 relaxation of an electrode's bulk crystal in VASP (4 atoms): 309 s on 16 vCPUs (AMD EPYC).", "search for an interface's structure with the learned potential PET-MAD, 4 runs (44 atoms): 166 to 277 s each on 32 vCPUs (AMD EPYC, Intel Xeon).", "first relaxation of a capacitor with the learned potential PET-MAD, 14 runs (56 to 68 atoms): 11 to 23 s each on 8 vCPUs (AMD EPYC, Intel Xeon).", "r²SCAN+rVV10 relaxation of a capacitor in VASP, with steps from PET-MAD, 14 runs (56 to 68 atoms): 666 to 1,170 s each on 32 vCPUs (AMD EPYC, Intel Xeon).", "r²SCAN+rVV10 single point of a capacitor in VASP, with Bader charges by critic2, 3 runs (68 atoms): 333 to 491 s each on 32 vCPUs (AMD EPYC, Intel Xeon).", "PBEsol, LDA, RPBE single points of a capacitor in VASP, 3 runs (68 atoms): 346 to 465 s each on 32 vCPUs (AMD EPYC, Intel Xeon).", "PBEsol single point of a capacitor in VASP, 3 runs (68 atoms): 280 to 540 s each on 32 vCPUs (AMD EPYC, Intel Xeon).", "r²SCAN+rVV10 single point of a capacitor with spin in VASP, 3 runs (68 atoms): 816 to 1,112 s each on 32 vCPUs (AMD EPYC, Intel Xeon).", "TASK single point of a capacitor in VASP, 3 runs (68 atoms): 370 to 407 s each on 32 vCPUs (AMD EPYC, Intel Xeon).", "r²SCAN+rVV10 band edges and Berry phase of a crystal that repeats the film's middle in VASP, 3 runs (12 atoms): 90 to 129 s each on 32 vCPUs (AMD EPYC)."]}